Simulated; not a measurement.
{"formula": "Zn3B7O13Cl", "space_group": "F-43c", "property": "Bader charges", "method": {"name": "r²SCAN, with Bader's analysis of the density", "program": "our DFT code", "known_error": "In our tests on over 100 crystals, our DFT code's and VASP's mean charges of an element differed by 0.01 e in the median, and by about 0.3 e at most, in perchlorates, where our DFT code's match a calculation with all the electrons."}, "notes": ["A Bader charge is not an oxidation state: in a salt it's usually smaller, and in an alloy it also counts how the atoms share the space.", "Our own script averages the atoms' charges, and gives any maximum of the density on a bond between two like atoms of a non-metal or metalloid to those atoms.", "The remaining notes are on the crystal's structure and ground state.", "The gap in r²SCAN is typically 20 to 30% too narrow, by our tests."], "caution": "The crystal's structure or ground state is in some doubt; see the notes after the results.", "values": {"mean_charges_e": {"Zn": 1.42, "B": 2.43, "O": -1.58, "Cl": -0.75}, "mean_basin_volumes_Å3": {"Zn": 10.4, "B": 1.1, "O": 11.5, "Cl": 28.9}}, "structure": {"cell": {"a": 12.034}, "sites": [["Zn", "24c", 0, 0.25, 0.25], ["B", "24d", 0.25, 0, 0], ["B", "32e", 0.0806, 0.0806, 0.0806], ["O", "8a", 0, 0, 0], ["O", "96h", 0.0193, 0.0979, 0.1805], ["Cl", "8b", 0.25, 0.25, 0.25]], "relaxed_in": "r²SCAN", "starting_structure": "a calculated one from the Materials Cloud three-dimensional crystals database, as copied in the data set Massive Atomic Diversity"}, "ground_state": {"method": "r²SCAN", "program": "our DFT code", "energy_above_hull_meV_per_atom": 16, "magnetic_order": "none"}, "notes_on_the_results": {"notes": ["The remaining notes are on the crystal's structure and ground state.", "The crystal lies 16 meV per atom above another structure of this formula, one from the Materials Project in space group R3c."]}, "run_times": {"this_property": ["Our DFT code, r²SCAN single point with Bader charges (48 atoms, 5×5×5 k-mesh): 25 s on 16 vCPUs (AMD EPYC)."]}}